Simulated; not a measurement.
{"formula": "Zr5Co2Au", "space_group": "I4/mcm", "property": "relaxed structure and formation energy", "method": {"name": "r²SCAN", "program": "our DFT code", "known_error": "On magnetic metals in our tests, it missed measured formation enthalpies by 0.08 eV per atom and volumes by 2% on average. Its competing phases and elements may have used any of our builds. Put on one zero, their energies agreed within 0.13 meV per atom in nine of ten, but about one magnetic run in fifty ended in another state."}, "notes": ["A learned potential took the relaxation's first steps, and DFT finished it. No distortion of lower symmetry was looked for, except any that an order of spins or orbitals brings, so the crystal may be unstable against one.", "The values with spin–orbit coupling rest on a further run, with no atom moved and the spins started along c. All the others leave it out. In our tests on six compounds, our DFT code and VASP differed by 0.01 eV per atom on average in the coupling's effect on the formation energy.", "The hull is built from a list of measured and predicted phases of these elements, in the same method. Most of those were relaxed by a learned potential and then loosely by DFT, which in a few left the potential's cell as it was.", "In our tests the cohesive energies of 22 transition metals missed by 0.4 eV per atom on average, and a compound carries its elements' errors in proportion.", "The states at the Fermi level are averaged over about 0.1 eV.", "A label such as Zr1 counts that element's sites, in the structure's order.", "The formation energy is relative to ω-Zr (lower in r²SCAN than its usual form), ferromagnetic fcc Co (lower in r²SCAN than its usual form) and fcc Au.", "Our list of phases has no other structure of this formula, so none was compared.", "r²SCAN puts the magnetic metals Cr, Fe and Co too low in energy beside many of their compounds, so one that has been made can seem unstable, most of all where that element is among its competing phases. In our tests, the formation energies of CoSb, Co₂P, Zr₂Co, HfCo₂, FeGe, FeSi and Cr₃Si lay about 0.1 to 0.2 eV per atom above measured ones, but those of Pt's alloys with Cr or Fe (CrPt₃, FePt, FePt₃ and Fe₃Pt) lay about as far below."], "caution": "Some of these results are doubtful; see the notes after them.", "values": {"formation_energy_eV_per_atom": -0.279, "energy_above_hull_meV_per_atom": 68, "cohesive_energy_eV_per_atom": 5.44, "band_gap_eV": 0.0, "states_at_fermi_level_per_eV_per_atom": 0.68, "unenhanced_sommerfeld_coefficient_mJ_per_K2_per_mol_of_atoms": 1.61, "density_g_per_cm3": 8.43, "volume_Å3_per_atom": 18.98, "magnetic_order": "antiferromagnetic", "kind_of_order_is_decided_in_this_method": false, "net_moment_μB_per_formula_unit": 0.0, "formation_energy_with_spin_orbit_eV_per_atom": -0.295, "band_gap_with_spin_orbit_eV": 0.0, "states_at_fermi_level_with_spin_orbit_per_eV_per_atom": 0.72, "dimensions_of_bonding": 3, "is_polar": false, "nearest_neighbours_Å": {"Zr–Co": 2.63, "Zr–Au": 2.87}, "neighbours": {"Zr1": "4 Co at 2.85 Å, 2 Au at 2.87 Å and 8 Zr at 3.18 Å", "Zr2": "3 Co (2 at 2.63 and 1 at 2.73 Å), 2 Au at 3.03 Å and 7 Zr at 3.18 to 3.39 Å", "Co": "8 Zr (4 at 2.63, 2 at 2.73 and 2 at 2.85 Å) and 1 Co at 2.67 Å", "Au": "10 Zr (2 at 2.87 and 8 at 3.03 Å)"}, "lowest_mixture_of_other_formulas": [{"formula": "Zr3Au", "space_group": "Pm-3n", "share_of_atoms": 0.5, "formation_energy_eV_per_atom": -0.375, "structure_is_from": "the Materials Project"}, {"formula": "ZrCo", "space_group": "Pm-3m", "share_of_atoms": 0.5, "formation_energy_eV_per_atom": -0.318, "structure_is_from": "the Materials Project"}], "energy_above_that_mixture_meV_per_atom": 68}, "structure": {"cell": {"a": 7.278, "c": 11.464}, "sites": [["Zr", "4c", 0, 0, 0], ["Zr", "16l", 0.1552, 0.6552, 0.1397], ["Co", "8h", 0.3701, 0.8701, 0], ["Au", "4a", 0, 0, 0.25]], "relaxed_in": "r²SCAN", "before_relaxation": {"source": "a calculated one from the Alexandria database", "space_group": "I4/mcm", "cell": {"a": 7.258, "c": 11.659}, "sites": [["Zr", "4c", 0, 0, 0], ["Zr", "16l", 0.1563, 0.6563, 0.1398], ["Co", "8h", 0.372, 0.872, 0], ["Au", "4a", 0, 0, 0.25]]}}, "notes_on_the_results": {"notes": ["The magnetic order is undecided, since the lowest states are too close to rank with confidence. DFT often gives a metal weak moments that the real one lacks, so this one's may not be real."]}, "run_times": {"relaxation_and_ground_state": ["The learned potential PET-OMat, first guess at the structure, which DFT may not use (16 atoms): 8 s on 4 vCPUs (Intel Xeon).", "Our DFT code, r²SCAN single point, 6 runs (16 atoms): from 18 s (32 k-points, spin-polarised) to 49 s (144 k-points, spin-polarised, light settings) on 4 vCPUs (AMD EPYC), summing to 3.0 min.", "Our DFT code, r²SCAN single point, 8 runs (spin-polarised): from 23 s (16 atoms, 144 k-points, light settings) to 81 s (32 atoms, 150 k-points) on 16 vCPUs (AMD EPYC), summing to 6.3 min.", "Our DFT code, r²SCAN relaxation, 4 runs: from 14 s (16 atoms, 128 k-points, 5 steps) to 2.3 min (32 atoms, 150 k-points, spin-polarised, 6 steps) on 16 vCPUs (AMD EPYC), summing to 3.9 min.", "Our DFT code, r²SCAN single point with band energies (32 atoms, 150 k-points, bands at 63 k-points, spin-polarised): 1.8 min on 16 vCPUs (AMD EPYC).", "Our DFT code, r²SCAN single point with density of states (32 atoms, 32 k-points, 256-point k-mesh for the density of states, spin-polarised): 57 s on 16 vCPUs (AMD EPYC).", "Our DFT code, r²SCAN+SOC single point with density of states (32 atoms, 32 k-points, 256-point k-mesh for the density of states): 3.8 min on 16 vCPUs (AMD EPYC).", "Together these used 4.7 vCPU-hours."]}}